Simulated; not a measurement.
{"series": "SiH2OC(CF3)(CHC(CF3)(O))*, on the clean faces of conductors", "what_changes": "the face", "about": "These values are gathered from the members' own records, and the series may have further members that aren't given here. A pair of members is compared in the methods that have both. The methods disagree on it if two put it in opposite orders, each by more than any stated margin, and it's otherwise too close to tell if one is within that margin. Signs are counted likewise. A percentage is null where the mean size is within the margin. Agreement between methods doesn't show that they're right.", "quantities": [{"quantity": "the energy of 2 H2O(g) + 5 CH4(g) + SiH4(g) + 6 HF(g) → SiH2OC(CF3)(CHC(CF3)(O))* + 15.5 H2(g), in eV", "methods_and_checks": ["Plane-wave PAW DFT. rev-vdW-DF2 made the structures and vibrations, from starts that learned potentials proposed, and r²SCAN+rVV10, optB88-vdW and RPBE are single points on those structures. optB88-vdW is close kin to rev-vdW-DF2, so their agreement shows little, and RPBE has no dispersion, so it binds large fragments too weakly. A star marks what is adsorbed. Each fragment is alone in its cell on a clean face, where a film that grows is crowded and rough. Energies are electronic, with no zero-point energy unless they say so. Against 9 binding energies of H, O and small molecules on Ru, Rh and Ir, derived from measurements, the mean absolute error was 0.33 eV (29% of the mean size) in rev-vdW-DF2, 0.49 (43%) in r²SCAN+rVV10, 0.33 (29%) in optB88-vdW and 0.29 (25%) in RPBE. In rev-vdW-DF2, all of them were too strong. RPBE's error is mostly that of NH₃ and two alkanes, which it binds too weakly or not at all. In rev-vdW-DF2, 7 differences between them of over 0.2 eV (0.61 on average) were 25% off, and 100% had the right sign. So rev-vdW-DF2 missed our pass mark (0.2 eV and 25%, with differences under 50% off and 85% right in sign). Trends between faces are barely tested. No measured case had a halogen, a precursor or a large ligand, or was on Mo or a compound."], "members": [{"member": "Cu(111)", "note": "In DFT 1 of its 4 starts didn't stay whole, and the lowest of those became cyclo[C(CF3)CHC(CF3)OSiHO]* + H*, so this minimum may be a high and short-lived one, whose energy is no guide to how strongly the face binds it.", "rev-vdW-DF2": 8.55, "r²SCAN+rVV10": 8.84, "optB88-vdW": 8.18, "RPBE": 11.66}, {"member": "Ir(100)", "rev-vdW-DF2": 5.99, "r²SCAN+rVV10": 6.04, "optB88-vdW": 5.77, "RPBE": 10.04}, {"member": "Ir(111)", "note": "It has a pose 0.88 eV lower in rev-vdW-DF2 that counts as broken, though its Si–H distance is only 2.17 Å, so its energy depends on where a bond is taken to end. In DFT 2 of its 5 starts didn't stay whole, and the lowest of those became SiHOC(CF3)(CHC(CF3)(O))* + H*, so this minimum may be a high and short-lived one, whose energy is no guide to how strongly the face binds it.", "rev-vdW-DF2": 6.66, "r²SCAN+rVV10": 6.74, "optB88-vdW": 6.39, "RPBE": 10.76}, {"member": "Ir(211)", "note": "It has a pose 0.81 eV lower in rev-vdW-DF2 that counts as broken, though its Si–H distance is only 2.09 Å, so its energy depends on where a bond is taken to end. In DFT 2 of its 6 starts didn't stay whole, and the lowest of those became SiHOC(CF3)(CHC(CF3)(O))* + H*, so this minimum may be a high and short-lived one, whose energy is no guide to how strongly the face binds it.", "rev-vdW-DF2": 5.85, "r²SCAN+rVV10": 5.91, "optB88-vdW": 5.58, "RPBE": 9.66}, {"member": "Rh(100)", "note": "In DFT 1 of its 3 starts didn't stay whole, and the lowest of those became SiHOC(CF3)(CHC(CF3)(O))* + H*, so this minimum may be a high and short-lived one, whose energy is no guide to how strongly the face binds it.", "rev-vdW-DF2": 6.2, "r²SCAN+rVV10": 6.26, "optB88-vdW": 5.92, "RPBE": 10.24}, {"member": "Rh(211)", "note": "In DFT 3 of its 4 starts didn't stay whole, and the lowest of those became SiHOC(CF3)(CHC(CF3)(O))* + H*, so this minimum may be a high and short-lived one, whose energy is no guide to how strongly the face binds it.", "rev-vdW-DF2": 6.18, "r²SCAN+rVV10": 6.08, "optB88-vdW": 6.12, "RPBE": 10.57}, {"member": "Ru(0001)", "rev-vdW-DF2": 5.57, "r²SCAN+rVV10": 5.62, "optB88-vdW": 5.47, "RPBE": 9.8}], "agreement": {"margin": 0.05, "all methods but RPBE": {"on_each_member's_sign": {"agree": 7, "disagree": 0}, "on_each_pair's_order": {"agree": 19, "disagree": 1, "too_close_to_tell": 1}}, "all methods": {"on_each_member's_sign": {"agree": 7, "disagree": 0}, "on_each_pair's_order": {"agree": 18, "disagree": 2, "too_close_to_tell": 1}}, "r²SCAN+rVV10 against rev-vdW-DF2": {"on_each_member's_sign": {"agree": 7, "disagree": 0}, "on_each_pair's_order": {"agree": 19, "disagree": 0, "too_close_to_tell": 2}, "mean_difference": 0.07, "mean_absolute_difference_as_percent_of_the_mean_size": 1.5, "mean_absolute_difference_in_changes_between_members_as_percent_of_their_mean_size": 11.5}, "optB88-vdW against rev-vdW-DF2": {"on_each_member's_sign": {"agree": 7, "disagree": 0}, "on_each_pair's_order": {"agree": 20, "disagree": 0, "too_close_to_tell": 1}, "mean_difference": -0.224, "mean_absolute_difference_as_percent_of_the_mean_size": 3.5, "mean_absolute_difference_in_changes_between_members_as_percent_of_their_mean_size": 12.4}, "RPBE against rev-vdW-DF2": {"on_each_member's_sign": {"agree": 7, "disagree": 0}, "on_each_pair's_order": {"agree": 19, "disagree": 1, "too_close_to_tell": 1}, "mean_difference": 3.96, "mean_absolute_difference_as_percent_of_the_mean_size": 61.6, "mean_absolute_difference_in_changes_between_members_as_percent_of_their_mean_size": 44.0}}}]}